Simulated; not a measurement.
{"layers_of": "(CH3)3CN", "formula": "C4H9N", "series": "Only the coverage changes.", "face": "TaSi₂(10-12)", "about": "Part of a network of reactions for the thermal atomic layer deposition of TaSi2 on itself. The slab was cut from the crystal at rev-vdW-DF2's lattice (a = 4.800, c = 6.586 Å), and is 7.6 Å thick, with its lowest 52% of atoms held and Si outermost. In rev-vdW-DF2 it had the lowest surface energy of 24 endings of 6 low-index faces that aren't polar, each in its smallest cell, at chemical potentials midway between those of the film's equilibria with its two neighbouring solids. In rev-vdW-DF2's tests of this slab with Cl, CO and an adatom, a finer k-mesh than the energies' moved an energy of adsorption by up to 0.009 eV (0.6%), a wider cell (where the site was the same) by 0.01 eV (0.7%), and more held layers by 0.06 eV (3.8%), where the percentages are of those energies' mean size.", "method": "Plane-wave PAW DFT in our DFT code. rev-vdW-DF2 made the structures and vibrations, from starts that learned potentials proposed, and r²SCAN+rVV10, optB88-vdW and RPBE are single points on those structures. optB88-vdW is close kin to rev-vdW-DF2, so their agreement shows little. RPBE has no dispersion, so it binds large fragments too weakly, to the slab and to each other. A star marks what is adsorbed. Energies are electronic, with no zero-point energy unless they say so. PET-MAD ran with D3 dispersion. The slab is Ta27Si60, with its lowest 45 atoms held, in a cell of 1.53 nm² by 27.5 Å, with a dipole correction. Its k-mesh is 2×2 shifted for structures and 3×3 shifted for energies, which are extrapolated from a Gaussian smearing of 0.2 eV. Each energy had a search for lower electronic states. rev-vdW-DF2's also tested for a magnet, and the other methods have spin only where it found one. Each layer is the lowest that was found with every copy whole and touching the slab, and with no atom of the slab over about 1.8 Å from its site. It has to repeat with the cell, so an order that doesn't fit is missed. Copies may not come within bonding distance, of about 1.25 single bonds, except by metal, Si or B atoms, or as bare P. Nothing here tests a layer against breaking up, or against a compound of the film. The cell holds only a few copies, and some counts can't pack evenly in it. So where the binding jumps, and by how much, depends on the cell as well as on the ligand. ", "known_errors": ["Against 9 binding energies of H, O and small molecules on Ru, Rh and Ir, derived from measurements, the mean absolute error was 0.33 eV (29% of the mean size) in rev-vdW-DF2, 0.49 (43%) in r²SCAN+rVV10, 0.33 (29%) in optB88-vdW and 0.29 (25%) in RPBE. In rev-vdW-DF2, all of them were too strong. RPBE's error is mostly that of NH₃ and two alkanes, which it binds too weakly or not at all. In rev-vdW-DF2, 7 differences between them of over 0.2 eV (0.61 on average) were 25% off, and 100% had the right sign. So rev-vdW-DF2 missed our pass mark (0.2 eV and 25%, with differences under 50% off and 85% right in sign). Trends between faces are barely tested. No measured case had a halogen, a precursor or a large ligand, or was on Mo or a compound.", "Against the 7 densest layers seen in vacuum on Ru and Rh, the mean absolute error was 0.10 of a layer (17% of the mean size) in rev-vdW-DF2, 0.14 (23%) in r²SCAN+rVV10, 0.10 (17%) in optB88-vdW and 0.08 (14%) in RPBE. Ours end where one more molecule binds by under 30 kT, partly at assumed temperatures, and Cl's and Br's were 56% and 31% too dense in rev-vdW-DF2, though slow sticking may limit the measured ones. Against 2 measured falls of binding with coverage on Ru, the mean absolute error was 0.18 eV (41% of the mean size) in rev-vdW-DF2, 0.15 (34%) in r²SCAN+rVV10, 0.18 (40%) in optB88-vdW and 0.07 (16%) in RPBE. So rev-vdW-DF2 met our pass mark (20% in the layers, and 0.2 eV and 50% in the falls). No measured case was of a large ligand, or on Mo or a compound.", "For 42 random fragments and faces, a search twice as long from another seed differed by 0.010 eV a copy on average over 216 counts (4% of their mean change with coverage), and 0.24 at worst, where no atom of the slab had moved by over 0.8 Å. Where one had, it was 0.037 eV a copy on average over 69 counts (11% of their mean change with coverage), and 0.23 at worst.", "In 54 random cases with no spin in the narrower cells, VASP's r²SCAN+rVV10 gave the changes in a copy's mean energy with coverage within 0.011 eV of this program's on average (2.4% of their mean size), and 0.05 eV at worst."], "search": "At each count the learned potential PET-MAD began 48 to 112 relaxations, of ordered and random arrangements and of changes to the lowest. Another learned potential also ranked the lowest, with short anneals. DFT relaxed up to 5 of each count, and a lower one may exist.", "reaction": "4 CH4(g) + NH3(g) → (CH3)3CN* + 5 H2(g)", "how_to_read": "A further copy's energy is the mean for those added since the row before. Structures have z from the clean slab's highest atom, and leave out H. Distances between copies leave out H.", "clean_face_in_rev-vdW-DF2": {"sides_Å": [[14.3, 0.0], [-4.64, 10.68]], "repeats_of_its_smallest_cell": 3, "work_function_eV": 4.94, "highest_atoms_Å": "Si 5.92 6.02 -2.36; Si 2.70 2.46 -2.36; Si 9.14 9.58 -2.36; Si 8.87 4.92 -1.91; Si 5.65 1.36 -1.91; Si -2.21 8.48 -1.91; Si 10.40 1.93 -1.41; Si 2.54 9.04 -1.41; Si -0.68 5.49 -1.41; Ta 6.73 8.53 -1.60; Ta 3.51 4.97 -1.60; Ta 0.29 1.41 -1.60; Ta 6.55 3.79 -1.23; Ta 3.32 0.23 -1.23; Ta 9.77 7.35 -1.23; Ta 7.91 0.91 -0.78; Ta 0.05 8.03 -0.78; Ta 11.13 4.47 -0.78; Si 12.21 0.26 -0.68; Si 4.35 7.38 -0.68; Si 1.12 3.83 -0.68; Si 7.38 6.23 -0.38; Si 4.16 2.67 -0.38; Si -3.71 9.79 -0.38; Si 4.90 9.77 -0.04; Si 1.68 6.21 -0.05; Si 12.76 2.65 -0.04; Si 8.87 3.31 0.00; Si 1.00 10.43 0.00; Si -2.22 6.87 0.00"}, "layers": [{"copies": 1, "per_nm²": 0.7, "each_further_copy_eV": {"rev-vdW-DF2": 1.53, "r²SCAN+rVV10": 1.88, "optB88-vdW": 1.44, "RPBE": 3.51, "range": "2.07 eV, 99% of their mean size (0.44 eV without RPBE)", "signs": "agree"}, "in_rev-vdW-DF2": {"copies_by_their_bonds": {"N to 1 Si and 2 Ta": 1}, "bonds_to_the_slab_Å": {"N–Si": "1.76", "N–Ta": "2.23 to 2.35"}, "mean_bader_charge_e": -1.3, "work_function_eV": 4.51, "largest_move_of_a_slab_atom_Å": 0.23, "structure_Å": "C 4.96 5.65 2.11; C 4.72 4.19 1.75; C 5.81 3.33 2.39; C 3.36 3.76 2.32; N 4.75 3.96 0.24"}}, {"copies": 2, "per_nm²": 1.3, "each_further_copy_eV": {"rev-vdW-DF2": 1.58, "r²SCAN+rVV10": 1.93, "optB88-vdW": 1.47, "RPBE": 3.48, "range": "2.01 eV, 95% of their mean size (0.46 eV without RPBE)", "signs": "agree"}, "mean_of_all_copies_eV": {"rev-vdW-DF2": 1.56, "r²SCAN+rVV10": 1.91, "optB88-vdW": 1.46, "RPBE": 3.49}, "in_rev-vdW-DF2": {"copies_by_their_bonds": {"N to 1 Si and 2 Ta": 2}, "bonds_to_the_slab_Å": {"N–Si": "1.76", "N–Ta": "2.23 to 2.34"}, "to_the_nearest_other_copy_Å": "4.18", "mean_bader_charge_e": -1.31, "work_function_eV": 4.1, "largest_move_of_a_slab_atom_Å": 0.23, "structure_Å": "C 9.17 5.80 2.50; C 10.57 6.26 2.14; C 10.76 7.69 2.66; C 11.61 5.34 2.79; N 10.79 6.22 0.63; C 5.01 5.64 2.12; C 4.71 4.19 1.75; C 5.77 3.28 2.39; C 3.34 3.81 2.32; N 4.74 3.96 0.24"}}, {"copies": 3, "per_nm²": 2.0, "each_further_copy_eV": {"rev-vdW-DF2": 1.79, "r²SCAN+rVV10": 2.13, "optB88-vdW": 1.61, "RPBE": 3.67, "range": "2.06 eV, 90% of their mean size (0.52 eV without RPBE)", "signs": "agree"}, "mean_of_all_copies_eV": {"rev-vdW-DF2": 1.63, "r²SCAN+rVV10": 1.98, "optB88-vdW": 1.51, "RPBE": 3.55}, "in_rev-vdW-DF2": {"copies_by_their_bonds": {"N to 1 Si and 2 Ta": 1, "N to 2 Si and 1 Ta": 1, "N to 1 Si and 1 Ta": 1}, "bonds_to_the_slab_Å": {"N–Si": "1.74 to 1.86", "N–Ta": "2.06 to 2.38"}, "to_the_nearest_other_copy_Å": "3.46 to 3.87", "mean_bader_charge_e": -1.34, "work_function_eV": 3.89, "largest_move_of_a_slab_atom_Å": 0.6, "structure_Å": "C 5.14 5.48 2.12; C 4.70 4.07 1.74; C 5.65 3.05 2.37; C 3.30 3.85 2.33; N 4.71 3.85 0.21; C 6.58 11.23 2.47; C 7.03 9.91 1.84; C 6.23 8.74 2.43; C 8.50 9.67 2.13; N 6.76 9.98 0.32; C -0.73 6.17 2.93; C -1.06 7.60 2.47; C -2.41 8.04 3.06; C 0.03 8.56 2.95; N -1.15 7.62 1.00"}}, {"copies": 4, "per_nm²": 2.6, "each_further_copy_eV": {"rev-vdW-DF2": 1.92, "r²SCAN+rVV10": 2.2, "optB88-vdW": 1.77, "RPBE": 4.08, "range": "2.31 eV, 93% of their mean size (0.43 eV without RPBE)", "signs": "agree"}, "mean_of_all_copies_eV": {"rev-vdW-DF2": 1.71, "r²SCAN+rVV10": 2.04, "optB88-vdW": 1.57, "RPBE": 3.68}, "in_rev-vdW-DF2": {"copies_by_their_bonds": {"N to 2 Si and 1 Ta": 2, "N to 1 Si and 1 Ta": 1, "N to 1 Si and 2 Ta": 1}, "bonds_to_the_slab_Å": {"N–Si": "1.74 to 1.86", "N–Ta": "2.07 to 2.41"}, "to_the_nearest_other_copy_Å": "3.58 to 3.85", "mean_bader_charge_e": -1.39, "work_function_eV": 3.58, "largest_move_of_a_slab_atom_Å": 0.45, "structure_Å": "C 6.08 2.31 2.67; C 6.63 0.89 2.47; C 8.05 0.82 3.06; C 5.72 -0.10 3.21; N 6.67 0.56 1.03; C 3.07 5.02 2.40; C 3.82 6.23 1.84; C 5.31 6.05 2.11; C 3.33 7.50 2.53; N 3.54 6.38 0.33; C 11.18 7.55 2.75; C 10.55 6.29 2.14; C 11.19 5.06 2.79; C 9.05 6.28 2.43; N 10.81 6.24 0.64; C 13.07 -0.63 2.13; C 13.30 0.86 1.86; C 14.68 1.29 2.35; C 12.22 1.64 2.63; N 13.15 1.19 0.37"}}, {"copies": 5, "per_nm²": 3.3, "each_further_copy_eV": {"rev-vdW-DF2": 2.8, "r²SCAN+rVV10": 3.03, "optB88-vdW": 2.66, "RPBE": 5.13, "range": "2.47 eV, 73% of their mean size (0.37 eV without RPBE)", "signs": "agree"}, "mean_of_all_copies_eV": {"rev-vdW-DF2": 1.93, "r²SCAN+rVV10": 2.23, "optB88-vdW": 1.79, "RPBE": 3.97}, "in_rev-vdW-DF2": {"copies_by_their_bonds": {"N to 1 Si and 1 Ta": 3, "N to 1 Si and 2 Ta": 2}, "bonds_to_the_slab_Å": {"N–Si": "1.69 to 1.76", "N–Ta": "2.08 to 2.41"}, "to_the_nearest_other_copy_Å": "3.39 to 3.52", "mean_bader_charge_e": -1.28, "work_function_eV": 3.59, "largest_move_of_a_slab_atom_Å": 0.32, "structure_Å": "C -0.45 4.67 2.43; C -1.60 3.65 2.39; C -2.77 4.08 3.28; C -1.02 2.31 2.89; N -2.09 3.51 1.00; C -2.08 7.62 3.38; C -1.15 8.37 2.42; C -1.57 9.85 2.45; C 0.29 8.26 2.93; N -1.20 7.82 1.03; C 3.94 5.45 2.20; C 4.47 4.07 1.79; C 5.83 3.82 2.42; C 3.48 3.02 2.32; N 4.62 3.92 0.27; C 8.77 9.03 2.15; C 8.12 7.71 1.77; C 8.91 6.55 2.39; C 6.71 7.66 2.33; N 8.07 7.51 0.27; C 10.25 0.48 2.91; C 8.83 0.07 2.49; C 8.41 -1.25 3.13; C 7.86 1.16 2.94; N 8.82 -0.03 1.01"}}, {"copies": 6, "per_nm²": 3.9, "each_further_copy_eV": {"rev-vdW-DF2": 3.54, "r²SCAN+rVV10": 3.83, "optB88-vdW": 3.35, "RPBE": 6.43, "range": "3.08 eV, 72% of their mean size (0.48 eV without RPBE)", "signs": "agree"}, "mean_of_all_copies_eV": {"rev-vdW-DF2": 2.19, "r²SCAN+rVV10": 2.5, "optB88-vdW": 2.05, "RPBE": 4.38}, "in_rev-vdW-DF2": {"copies_by_their_bonds": {"N to 2 Si and 1 Ta": 3, "N to 1 Si and 1 Ta": 3}, "bonds_to_the_slab_Å": {"N–Si": "1.72 to 1.96", "N–Ta": "2.10 to 2.38"}, "to_the_nearest_other_copy_Å": "3.14 to 3.18", "mean_bader_charge_e": -1.33, "work_function_eV": 3.42, "largest_move_of_a_slab_atom_Å": 0.37, "structure_Å": "C 5.77 3.74 2.15; C 6.78 4.85 2.08; C 7.87 4.49 3.12; C 6.02 6.12 2.45; N 7.34 4.88 0.67; C 2.81 2.53 2.47; C 3.59 1.26 2.09; C 2.60 0.14 2.15; C 4.68 0.91 3.12; N 4.14 1.32 0.68; C 9.28 9.72 2.47; C 10.00 8.42 2.09; C 8.94 7.35 2.14; C 11.07 8.02 3.12; N 10.56 8.45 0.68; C 10.10 -1.00 3.00; C 9.38 0.22 2.40; C 10.40 1.33 2.37; C 8.21 0.71 3.27; N 8.94 -0.01 1.00; C 2.56 8.43 2.37; C 1.51 7.33 2.40; C 0.36 7.83 3.27; C 2.22 6.10 3.00; N 1.07 7.10 1.01; C 13.61 4.90 2.38; C 12.58 3.79 2.40; C 11.41 4.28 3.26; C 13.30 2.57 3.01; N 12.16 3.55 1.00"}}, {"copies": 7, "per_nm²": 4.6, "mean_of_all_copies_eV": {"rev-vdW-DF2": 2.83, "r²SCAN+rVV10": 3.15, "optB88-vdW": 2.66, "RPBE": 5.08}, "in_rev-vdW-DF2": {"copies_by_their_bonds": {"N to 2 Si and 1 Ta": 3, "N to 1 Si and 1 Ta": 2, "N to 2 Si": 1, "N to 1 Si": 1}, "bonds_to_the_slab_Å": {"N–Si": "1.61 to 1.91", "N–Ta": "2.08 to 2.45"}, "to_the_nearest_other_copy_Å": "3.00 to 3.24", "mean_bader_charge_e": -1.37, "work_function_eV": 3.4, "largest_move_of_a_slab_atom_Å": 1.49, "structure_Å": "C 12.29 3.15 3.87; C 11.53 3.85 2.71; C 11.51 5.31 3.11; C 10.10 3.37 2.80; N 11.97 3.71 1.25; C 5.35 1.64 2.73; C 6.48 0.62 2.49; C 7.81 0.96 3.16; C 6.03 -0.68 3.14; N 6.68 0.47 1.04; C -2.04 10.16 2.55; C -2.42 8.71 2.32; C -3.36 8.31 3.49; C -1.11 7.91 2.36; N -3.02 8.52 0.96; C 1.32 6.95 4.68; C 2.65 6.68 3.94; C 3.71 7.63 4.56; C 3.06 5.24 4.35; N 2.53 6.89 2.51; C 5.49 5.54 1.97; C 6.96 5.18 2.07; C 7.09 4.07 3.12; C 7.85 6.32 2.57; N 7.42 4.85 0.66; C 0.20 1.82 2.35; C 0.89 3.02 1.75; C 2.38 2.82 1.94; C 0.51 4.36 2.36; N 0.46 3.06 0.28; C 6.49 11.10 2.37; C 6.89 9.80 1.72; C 5.94 8.76 2.29; C 8.34 9.48 2.03; N 6.70 9.96 0.23"}}], "denser_layers": "The search stopped once further copies bound over 3.5 eV more weakly than a lone one on PET-MAD. ", "whether_the_methods_agree_on_further_copies": {"margin_eV": 0.05, "on_each_member's_sign": {"agree": 6, "disagree": 0}, "on_each_pair's_order": {"agree": 14, "disagree": 0, "too_close_to_tell": 1}}, "doubts": ["Some of these results are doubtful; see the notes after them."], "notes_on_the_results": {"doubts": ["With 7 in the cell, atoms of the slab move by up to 1.5 Å, which the listed structures don't show. So those energies include a lifting of atoms or a rebuilding of the face, which wasn't searched for itself. They can lie several eV a cell above the lowest, so no further copy's energy is listed between such a row and the next."]}, "run_times": ["a search for a fragment's layers with the learned potential PET-MAD (199 atoms): 6,025 s on 16 vCPUs (AMD EPYC).", "anneals by molecular dynamics, and relaxations with a learned potential, and not DFT, 7 runs (101 to 185 atoms): 73 to 131 s each on one shared H100.", "relaxations with a learned potential, and not DFT, 7 runs (101 to 185 atoms): 1 to 3 s each on one shared H100.", "rev-vdW-DF2 relaxation of a slab in our DFT code, 31 runs (87 to 185 atoms): 36 to 993 s each on 16 vCPUs (AMD EPYC, Intel Xeon).", "rev-vdW-DF2 single point on a slab in our DFT code, with a search for lower electronic states, 9 runs (87 to 185 atoms): 43 to 4,131 s each on 16 vCPUs (AMD EPYC, Intel Xeon).", "r²SCAN+rVV10 single point on a slab in our DFT code, with a search for lower electronic states, 8 runs (87 to 185 atoms): 174 to 347 s each on 16 vCPUs (AMD EPYC).", "optB88-vdW single point on a slab in our DFT code, with a search for lower electronic states, 8 runs (87 to 185 atoms): 82 to 130 s each on 16 vCPUs (AMD EPYC).", "RPBE single point on a slab in our DFT code, with a search for lower electronic states, 8 runs (87 to 185 atoms): 61 to 268 s each on 16 vCPUs (AMD EPYC, Intel Xeon)."]}